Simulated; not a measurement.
{"formula": "VNi9Ga2", "space_group": "P4/mmm", "property": "orbital make-up of the electronic states", "method": {"name": "r²SCAN, with Löwdin's projections of the states", "program": "our DFT code", "known_error": "In our tests on 61 crystals, our DFT code and VASP agreed within 0.05 eV on a centre and 1 point on a share nine times in ten, but another choice of orbitals often changes a share by 10 to 60% of itself, and typically moves a centre by 0.1 eV, or by 0.3 for an early metal's d and 0.7 for a metal's p."}, "notes": ["Our DFT code projects the states on free atoms' orbitals, made orthogonal by Löwdin's method, and our own script averages over energy, so counts and shares are approximate.", "A shell's centre is the mean energy of the middle 80% of its filled states, over all its element's atoms, and its marks are the means around their 10% and 90% points. Its count includes its share of the bonds, so a formally empty shell has one too.", "Energies are from the Fermi level, and states are counted down to −12 eV, or −17 for V 3d, Ga 4s and Ga 4p. A shell may have gaps between its marks, so its centre is a mean and needn't be a level. Weight in a distant band can pull a mark far out, and the centre too.", "Densities of states are of both spins, and are converged to about 5%, except beside narrow peaks and in dips. Those at the Fermi level are averaged over about 0.1 eV, so beside a steep edge they take in its tail.", "The rest of the states lies in shells that aren't named, such as most elements' outer s, or in no orbital, as between the atoms. Most metals' empty p shells aren't projected on, so their neighbours' counts and shares take in part of that weight."], "caution": "The crystal's structure or ground state is in some doubt; see the notes after the results.", "structure": {"cell": {"a": 3.535, "c": 10.528}, "sites": [["V", "1a", 0, 0, 0], ["Ni", "1c", 0.5, 0.5, 0], ["Ni", "2e", 0, 0.5, 0.5], ["Ni", "2h", 0.5, 0.5, 0.3321], ["Ni", "4i", 0, 0.5, 0.1623], ["Ga", "2g", 0, 0, 0.3342]], "relaxed_in": "r²SCAN", "starting_structure": "a calculated one, made by putting other elements into a structure from the Materials Project or the Crystallography Open Database and relaxing it with the learned potential PET-OMat"}, "values": {"filled_shells": {"V 3d": {"electrons_per_atom": 3.9, "centre_eV": -2.87, "lower_mark_eV": -4.8, "upper_mark_eV": -0.9}, "Ni 3d": {"electrons_per_atom": 8.8, "centre_eV": -2.07, "lower_mark_eV": -3.9, "upper_mark_eV": -0.7}, "Ga 4s": {"electrons_per_atom": 1.3, "centre_eV": -7.53, "lower_mark_eV": -9.9, "upper_mark_eV": -2.4}, "Ga 4p": {"electrons_per_atom": 2.5, "centre_eV": -4.38, "lower_mark_eV": -7.5, "upper_mark_eV": -1.9}}, "states_at_the_fermi_level_per_eV_per_atom": 0.53, "mean_states_per_eV_per_atom_in_ranges_from_the_fermi_level": {"−1.5 to 0 eV": 1.77, "−0.3 to 0 eV": 0.71, "0 to 0.3 eV": 0.37, "0 to 1.5 eV": 0.69}, "shares_at_the_fermi_level_percent": {"Ni 3d": 88, "V 3d": 4, "Ga 4p": 3, "Ga 4s": 1, "the rest": 4}, "states_at_the_fermi_level_per_eV_per_atom_of_its_element": {"V 3d": 0.25, "Ni 3d": 0.63, "Ga 4s": 0.027, "Ga 4p": 0.098}}, "ground_state": {"method": "r²SCAN", "program": "our DFT code", "energy_above_hull_meV_per_atom": 0, "magnetic_order": "ferrimagnetic", "kind_of_order_is_decided_in_this_method": false}, "notes_on_the_results": {"notes": ["Within 1.5 eV of the Fermi level the density of states, per eV and atom and averaged over about 0.1 eV, is highest (2.71) at −1.25 eV. Within 1.5 eV of the Fermi level it is lowest (0.31) at +0.25 eV.", "The remaining notes are on the crystal's structure and ground state.", "The magnetic order is undecided, since the lowest states are too close to rank with confidence. DFT often gives a metal weak moments that the real one lacks, so this one's may not be real."]}, "run_times": {"this_property": ["Our DFT code, r²SCAN single point with density of states (12 atoms, 400 k-points, 2,527-point k-mesh for the density of states, spin-polarised): 64 s on 16 vCPUs (AMD EPYC)."]}}